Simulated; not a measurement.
{"formula": "CaPd10P3", "space_group": "Fm-3m", "property": "electric field gradients and quadrupole couplings", "method": {"name": "r²SCAN", "program": "dft", "known_error": "In our tests on 74 crystals, 83 quadrupole couplings of various elements lay typically 10% from the measured ones, and within 25% four times in five, though small ones can be far off."}, "notes": ["The gradients are for atoms at rest. Vzz is the tensor's principal value of largest size. A site's number counts its element's sites in the structure's order."], "caution": "Some of these results are doubtful; see the notes after them.", "structure": {"cell": {"a": 12.092}, "sites": [["Ca", "8c", 0.25, 0.25, 0.25], ["Pd", "32f", 0.3859, 0.3859, 0.3859], ["Pd", "48h", 0, 0.1722, 0.1722], ["P", "24e", 0.2601, 0, 0]], "relaxed_in": "r²SCAN", "starting_structure": "a calculated one from the Alexandria database"}, "values": {"sites": {"Ca": {"Vzz_1e21_V_per_m2": 0.0}, "Pd1": {"Vzz_1e21_V_per_m2": null}, "Pd2": {"Vzz_1e21_V_per_m2": null}, "P": {"Vzz_1e21_V_per_m2": 1.15, "asymmetry": 0.0, "Vzz_axis": "along ⟨100⟩"}}}, "ground_state": {"method": "r²SCAN", "program": "dft", "energy_above_hull_meV_per_atom": 19, "magnetic_order": "none"}, "notes_on_the_results": {"notes": ["In 10²¹ V/m², Vzz comes out as +1.61 (asymmetry 0.00) at Pd1 and +4.8 (asymmetry 0.05) at Pd2. That isn't given as a value, since it's what is left of large parts that cancel, on which our codes have disagreed.", "Among the atoms of P, Vzz lies along 3 different directions.", "By Löwdin's projections, P's p orbital along the axis of Vzz holds 1.19 electrons, and the two across it 1.20 each on average. These counts move charge from anions to cations, so they compare only between sites with like neighbours, and to about 0.03 electron. In our tests an imbalance of under 0.2 electron followed the gradient poorly."]}, "run_times": {"this_property": ["r²SCAN single point with electric field gradients (28 atoms, 6×6×6 k-mesh): 12 s on 16 vCPUs (Intel Xeon).", "r²SCAN single point with electric field gradients (28 atoms, 5×5×5 k-mesh): 43 s on 4 vCPUs (Intel Xeon).", "r²SCAN single point (28 atoms, 6×6×6 k-mesh): 25 s on 16 vCPUs (Intel Xeon).", "Together these used 13 vCPU-minutes."]}}